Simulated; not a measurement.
{"formula": "Sc2Mn2C3", "space_group": "C2/m", "property": "relaxed structure and formation energy", "method": {"name": "r²SCAN", "program": "dft", "known_error": "On magnetic metals in our tests, it missed measured formation enthalpies by 0.08 eV per atom and volumes by 2% on average. Its competing phases and elements may have used any of our builds. Put on one zero, their energies agreed within 0.13 meV per atom in nine of ten, but about one magnetic run in fifty ended in another state."}, "notes": ["A learned potential took the relaxation's first steps, and DFT finished it. No distortion of lower symmetry was looked for, except any that an order of spins or orbitals brings, so the crystal may be unstable against one.", "The hull is built from a list of measured and predicted phases of these elements, in the same method. Most of those were relaxed by a learned potential and then loosely by DFT, which in a few left the potential's cell as it was.", "In our tests the cohesive energies of 22 transition metals missed by 0.4 eV per atom on average, and a compound carries its elements' errors in proportion.", "The states at the Fermi level are averaged over about 0.1 eV.", "A label such as C1 counts that element's sites, in the structure's order.", "The formation energy is relative to hcp Sc (ferromagnetic in r²SCAN, unlike the real metal; the moments lower that metal by about 40 meV per Sc atom), antiferromagnetic δ-Mn (lower in r²SCAN than its usual form) and graphite.", "Our list of phases has no other structure of this formula, so none was compared.", "r²SCAN can give a metal moments that are too large, or that the real one lacks, and can choose the wrong order."], "values": {"formation_energy_eV_per_atom": -0.403, "energy_above_hull_meV_per_atom": 37, "cohesive_energy_eV_per_atom": 5.74, "band_gap_eV": 0.0, "states_at_fermi_level_per_eV_per_atom": 0.34, "unenhanced_sommerfeld_coefficient_mJ_per_K2_per_mol_of_atoms": 0.8, "density_g_per_cm3": 4.76, "volume_Å3_per_atom": 11.74, "magnetic_order": "antiferromagnetic", "kind_of_order_is_decided_in_this_method": true, "net_moment_μB_per_formula_unit": 0.0, "dimensions_of_bonding": 3, "is_polar": false, "nearest_neighbours_Å": {"Mn–C": 1.86, "Sc–C": 2.24}, "neighbours": {"Sc": "5 C (1 at 2.24, 2 at 2.33 and 2 at 2.44 Å), 7 Mn at 2.87 to 3.30 Å and 6 Sc at 3.21 to 3.49 Å", "Mn": "4 C (1 at 1.86, 2 at 1.94 and 1 at 1.98 Å), 2 Mn at 2.58 Å and 7 Sc at 2.87 to 3.30 Å [2 more Mn at 3.21 Å]", "C1": "2 Mn at 1.86 Å (180° apart) and 4 Sc at 2.33 Å", "C2": "3 Mn (2 at 1.94 and 1 at 1.98 Å) and 3 Sc (1 at 2.24 and 2 at 2.44 Å)"}, "lowest_mixture_of_other_formulas": [{"formula": "Sc3MnC4", "space_group": "Immm", "share_of_atoms": 0.762, "formation_energy_eV_per_atom": -0.554, "structure_is_by_analogy": true}, {"formula": "Mn4C", "space_group": "Pm-3m", "share_of_atoms": 0.238, "formation_energy_eV_per_atom": -0.076, "structure_is_from": "our own calculations"}], "energy_above_that_mixture_meV_per_atom": 37}, "structure": {"cell": {"a": 10.221, "b": 3.211, "c": 5.271, "beta": 108.16}, "sites": [["Sc", "4i", 0.3869, 0, 0.6886], ["Mn", "4i", 0.1518, 0, 0.8775], ["C", "2a", 0, 0, 0], ["C", "4i", 0.2801, 0, 0.2465]], "relaxed_in": "r²SCAN", "before_relaxation": {"source": "a calculated one, made by putting other elements into a structure from the Materials Project or the Crystallography Open Database and relaxing it with the learned potential PET-OMat", "space_group": "C2/m", "cell": {"a": 10.099, "b": 3.162, "c": 5.292, "beta": 106.82}, "sites": [["Sc", "4i", 0.3852, 0, 0.6801], ["Mn", "4i", 0.1539, 0, 0.8857], ["C", "2a", 0, 0, 0], ["C", "4i", 0.279, 0, 0.244]]}}, "notes_on_the_results": {"notes": ["Through its 5 C, Sc shares edges with 5 Sc and 3 Mn, and corners with 2 Sc (Sc–C–Sc 180°) and 7 Mn. Through its 4 C, Mn shares edges with 3 Sc and 2 Mn, and corners with 7 Sc and 3 Mn (Mn–C–Mn 111 to 180°).", "The relaxed crystal is itself among the listed phases, one from Alexandria."]}, "run_times": {"relaxation_and_ground_state": ["r²SCAN single point, 3 runs (7 atoms): from 8 s to 12 s (both of those: 120 k-points, spin-polarised) on 4 vCPUs, summing to 30 s.", "r²SCAN single point, 29 runs (spin-polarised): from 7 s (7 atoms, 576 k-points, light settings) to 27 s (14 atoms, 288 k-points, light settings) on 16 vCPUs, summing to 7.0 min.", "r²SCAN relaxation, 7 runs (spin-polarised): from 16 s (7 atoms, 432 k-points, 10 steps) to 24 s (7 atoms, 525 k-points, 7 steps) on 16 vCPUs (AMD EPYC), summing to 2.3 min.", "r²SCAN single point, 3 runs (14 atoms, 288 k-points, spin-polarised, light settings): 40 to 49 s each on 16 vCPUs (AMD EPYC), summing to 2.2 min.", "r²SCAN single point with band energies (7 atoms, 1,152 k-points, bands at 719 k-points, spin-polarised): 34 s on 16 vCPUs (AMD EPYC).", "Together these used 3.3 vCPU-hours."]}}